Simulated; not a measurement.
{"formula": "Na2Be4(B2O5)(BO3)2", "space_group": "P1", "property": "relaxed structure and ground state", "method": {"name": "vdW-DF2", "program": "VASP 6.6.1", "in_general": "The crystal is relaxed with density functional theory in VASP, a plane-wave PAW code, using vdW-DF2, a nonlocal van der Waals functional, with spin. DFT starts from a learned potential's guess (PET-MAD or PET-OMat) where that lies near the starting structure, and from the starting structure too where the guess goes far. A few collinear magnetic orders are tried wherever a moment survives, and the relaxation keeps the starting symmetry unless such an order lowers it. All this is at 0 K, for perfectly ordered crystals, without zero-point energy, spin–orbit coupling or a Hubbard U. VASP gives the energies, forces and stresses, and our own optimiser moves the atoms and the cell, with the stress corrected for the finite cutoff."}, "structure": {"cell": {"a": 8.969, "b": 12.915, "c": 15.454, "alpha": 90.01, "beta": 89.98, "gamma": 69.62}, "sites": [["Na", "1a", 0, 0, 0], ["Na", "1a", 0.0033, 0.5054, 0.6602], ["Na", "1a", 0.0193, 0.4416, 0.1994], ["Na", "1a", 0.0248, 0.9577, 0.5302], ["Na", "1a", 0.1126, 0.5421, 0.9007], ["Na", "1a", 0.118, 0.9873, 0.7599], ["Na", "1a", 0.121, 0.4734, 0.4332], ["Na", "1a", 0.1747, 0.9193, 0.2923], ["Na", "1a", 0.4748, 0.0316, 0.7909], ["Na", "1a", 0.5217, 0.4905, 0.935], ["Na", "1a", 0.5229, 0.9697, 0.2575], ["Na", "1a", 0.5244, 0.4237, 0.4024], ["Na", "1a", 0.6204, 0.0054, 0.0355], ["Na", "1a", 0.6248, 0.5122, 0.6956], ["Na", "1a", 0.6396, 0.9715, 0.5085], ["Na", "1a", 0.6489, 0.447, 0.1585], ["Be", "1a", 0.0315, 0.7976, 0.8845], ["Be", "1a", 0.0332, 0.2698, 0.0576], ["Be", "1a", 0.0401, 0.278, 0.5487], ["Be", "1a", 0.0579, 0.7478, 0.3898], ["Be", "1a", 0.0945, 0.1922, 0.886], ["Be", "1a", 0.1004, 0.6907, 0.0524], ["Be", "1a", 0.1036, 0.1564, 0.3933], ["Be", "1a", 0.1087, 0.6642, 0.5585], ["Be", "1a", 0.2865, 0.3021, 0.8028], ["Be", "1a", 0.2975, 0.7831, 0.6336], ["Be", "1a", 0.3049, 0.2601, 0.306], ["Be", "1a", 0.3097, 0.7765, 0.1422], ["Be", "1a", 0.3292, 0.1862, 0.6416], ["Be", "1a", 0.3307, 0.7045, 0.8058], ["Be", "1a", 0.3318, 0.1824, 0.1337], ["Be", "1a", 0.3543, 0.6576, 0.2998], ["Be", "1a", 0.5309, 0.2852, 0.059], ["Be", "1a", 0.5366, 0.7945, 0.8937], ["Be", "1a", 0.5427, 0.2604, 0.5528], ["Be", "1a", 0.5471, 0.7607, 0.3862], ["Be", "1a", 0.5875, 0.1956, 0.8919], ["Be", "1a", 0.6031, 0.675, 0.0491], ["Be", "1a", 0.6063, 0.6821, 0.5577], ["Be", "1a", 0.6136, 0.1535, 0.3849], ["Be", "1a", 0.7874, 0.2986, 0.8083], ["Be", "1a", 0.8038, 0.7691, 0.1442], ["Be", "1a", 0.8036, 0.7903, 0.635], ["Be", "1a", 0.8101, 0.2599, 0.303], ["Be", "1a", 0.8265, 0.7012, 0.8025], ["Be", "1a", 0.8321, 0.1714, 0.1357], ["Be", "1a", 0.833, 0.1937, 0.6443], ["Be", "1a", 0.8509, 0.6608, 0.3091], ["B", "1a", 0.0584, 0.2441, 0.7211], ["B", "1a", 0.069, 0.7307, 0.7215], ["B", "1a", 0.0751, 0.2013, 0.2224], ["B", "1a", 0.079, 0.7148, 0.2215], ["B", "1a", 0.3002, 0.2519, 0.9713], ["B", "1a", 0.3031, 0.4865, 0.0897], ["B", "1a", 0.3093, 0.7507, 0.9729], ["B", "1a", 0.3121, 0.9911, 0.9338], ["B", "1a", 0.3143, 0.4643, 0.2585], ["B", "1a", 0.3172, 0.9777, 0.1038], ["B", "1a", 0.3284, 0.9827, 0.6032], ["B", "1a", 0.3263, 0.2107, 0.4713], ["B", "1a", 0.3302, 0.712, 0.4718], ["B", "1a", 0.3375, 0.9624, 0.4335], ["B", "1a", 0.3396, 0.4944, 0.7612], ["B", "1a", 0.3454, 0.4654, 0.5899], ["B", "1a", 0.5619, 0.7504, 0.7214], ["B", "1a", 0.5627, 0.2359, 0.7232], ["B", "1a", 0.5708, 0.2122, 0.2208], ["B", "1a", 0.5859, 0.6996, 0.2201], ["B", "1a", 0.7971, -0.0033, 0.8484], ["B", "1a", 0.8066, 0.2414, 0.9723], ["B", "1a", 0.8138, 0.7443, 0.9722], ["B", "1a", 0.8123, 0.4776, 0.5143], ["B", "1a", 0.8161, 0.2238, 0.4715], ["B", "1a", 0.8161, 0.9911, 0.6795], ["B", "1a", 0.8165, 0.4624, 0.3474], ["B", "1a", 0.8222, 0.7258, 0.4709], ["B", "1a", 0.8317, 0.9694, 0.1797], ["B", "1a", 0.8358, 0.4942, 0.8446], ["B", "1a", 0.8399, 0.4755, 0.0135], ["B", "1a", 0.8609, 0.9553, 0.3495], ["O", "1a", 0.0015, 0.7173, 0.1441], ["O", "1a", 0.0069, 0.1858, 0.2993], ["O", "1a", 0.0109, 0.6981, 0.2985], ["O", "1a", 0.1862, 0.0257, 0.41], ["O", "1a", 0.1984, 0.5336, 0.5634], ["O", "1a", 0.2049, 0.2577, 0.7204], ["O", "1a", 0.2052, 0.5621, 0.0343], ["O", "1a", 0.2097, 0.7522, 0.7206], ["O", "1a", 0.2093, 0.0636, 0.8772], ["O", "1a", 0.2144, 0.2263, 0.2215], ["O", "1a", 0.2175, 0.2664, 0.8943], ["O", "1a", 0.2262, 0.2445, 0.0485], ["O", "1a", 0.2247, 0.731, 0.224], ["O", "1a", 0.2276, 0.7623, 0.8948], ["O", "1a", 0.2292, 0.7583, 0.0503], ["O", "1a", 0.2411, 0.7291, 0.5476], ["O", "1a", 0.2402, 0.2305, 0.5476], ["O", "1a", 0.2462, 0.478, 0.1746], ["O", "1a", 0.2444, 0.2162, 0.3942], ["O", "1a", 0.2474, 0.9152, 0.6283], ["O", "1a", 0.2575, 0.432, 0.7945], ["O", "1a", 0.2566, 0.9821, 0.0183], ["O", "1a", 0.2572, 0.7022, 0.3947], ["O", "1a", 0.284, 0.39, 0.3134], ["O", "1a", 0.298, 0.9025, 0.1606], ["O", "1a", 0.356, 0.0572, 0.6577], ["O", "1a", 0.3769, 0.5713, 0.8103], ["O", "1a", 0.3918, 0.0501, 0.1269], ["O", "1a", 0.3919, 0.9722, 0.518], ["O", "1a", 0.3979, 0.477, 0.6752], ["O", "1a", 0.4021, 0.527, 0.2842], ["O", "1a", 0.4417, 0.8915, 0.3765], ["O", "1a", 0.4458, 0.389, 0.5361], ["O", "1a", 0.453, 0.4174, 0.0663], ["O", "1a", 0.4605, 0.2394, 0.9729], ["O", "1a", 0.4619, 0.9257, 0.9094], ["O", "1a", 0.4718, 0.7285, 0.9704], ["O", "1a", 0.4819, 0.7528, 0.7985], ["O", "1a", 0.4859, 0.2289, 0.8004], ["O", "1a", 0.4857, 0.7086, 0.4726], ["O", "1a", 0.4889, 0.2214, 0.1441], ["O", "1a", 0.4902, 0.188, 0.472], ["O", "1a", 0.4959, 0.2171, 0.6466], ["O", "1a", 0.4966, 0.7262, 0.6458], ["O", "1a", 0.5037, 0.1904, 0.2962], ["O", "1a", 0.5072, 0.699, 0.1432], ["O", "1a", 0.5115, 0.6966, 0.2981], ["O", "1a", 0.6899, 0.5445, 0.0348], ["O", "1a", 0.6912, 0.0651, 0.9053], ["O", "1a", 0.7027, 0.259, 0.7228], ["O", "1a", 0.7072, 0.7657, 0.7205], ["O", "1a", 0.7177, 0.2253, 0.221], ["O", "1a", 0.7186, 0.261, 0.897], ["O", "1a", 0.7187, 0.0238, 0.3824], ["O", "1a", 0.7207, 0.5548, 0.5709], ["O", "1a", 0.73, 0.2437, 0.0504], ["O", "1a", 0.7328, 0.7538, 0.5461], ["O", "1a", 0.7334, 0.2302, 0.3937], ["O", "1a", 0.7338, 0.7504, 0.8947], ["O", "1a", 0.7379, 0.2267, 0.5489], ["O", "1a", 0.7376, 0.7406, 0.0493], ["O", "1a", 0.7382, 0.7038, 0.2207], ["O", "1a", 0.7447, -0.0028, 0.762], ["O", "1a", 0.744, 0.7297, 0.3933], ["O", "1a", 0.7469, 0.9016, 0.161], ["O", "1a", 0.7501, 0.4677, 0.4313], ["O", "1a", 0.7532, 0.4294, 0.8163], ["O", "1a", 0.7915, 0.3892, 0.2897], ["O", "1a", 0.8047, 0.914, 0.6219], ["O", "1a", 0.8472, 0.0441, 0.1203], ["O", "1a", 0.8649, 0.5698, 0.791], ["O", "1a", 0.8948, 0.0616, 0.6588], ["O", "1a", 0.9003, 0.483, 0.9296], ["O", "1a", 0.9013, 0.529, 0.3256], ["O", "1a", 0.9025, 0.9644, 0.2618], ["O", "1a", 0.9297, 0.3987, 0.0711], ["O", "1a", 0.9475, 0.929, 0.8721], ["O", "1a", 0.9637, 0.4098, 0.5354], ["O", "1a", 0.97, 0.7424, 0.9709], ["O", "1a", 0.97, 0.2178, 0.9713], ["O", "1a", 0.9744, 0.2132, 0.4716], ["O", "1a", 0.9743, 0.8801, 0.3991], ["O", "1a", 0.9821, 0.2416, 0.6439], ["O", "1a", 0.9859, 0.2323, 0.7981], ["O", "1a", 0.9874, 0.6929, 0.4722], ["O", "1a", 0.994, 0.7301, 0.7997], ["O", "1a", 0.9996, 0.7096, 0.6466], ["O", "1a", 1.0003, 0.1993, 0.1442]], "relaxed_in": "vdW-DF2", "starting_structure": "a measured one from the Crystallography Open Database", "before_relaxation": {"space_group": "P1", "cell": {"a": 8.844, "b": 12.735, "c": 15.25, "alpha": 89.93, "beta": 89.99, "gamma": 69.72}, "sites": [["Na", "1a", 0, 0, 0], ["Na", "1a", 0.0025, 0.5098, 0.6592], ["Na", "1a", 0.0174, 0.4469, 0.1992], ["Na", "1a", 0.0224, 0.9625, 0.5289], ["Na", "1a", 0.1113, 0.5504, 0.8976], ["Na", "1a", 0.1203, 0.9934, 0.7582], ["Na", "1a", 0.124, 0.4772, 0.4324], ["Na", "1a", 0.1764, 0.9208, 0.2933], ["Na", "1a", 0.472, 0.0388, 0.7917], ["Na", "1a", 0.5167, 0.4963, 0.934], ["Na", "1a", 0.5195, 0.9737, 0.256], ["Na", "1a", 0.5231, 0.4264, 0.3996], ["Na", "1a", 0.6191, 0.0129, 0.0351], ["Na", "1a", 0.6266, 0.5157, 0.694], ["Na", "1a", 0.6404, 0.9753, 0.5073], ["Na", "1a", 0.6527, 0.4481, 0.1559], ["Be", "1a", 0.0294, 0.8028, 0.8827], ["Be", "1a", 0.0321, 0.2748, 0.0568], ["Be", "1a", 0.0405, 0.2827, 0.5473], ["Be", "1a", 0.0571, 0.751, 0.3886], ["Be", "1a", 0.0942, 0.1981, 0.8851], ["Be", "1a", 0.1, 0.6957, 0.051], ["Be", "1a", 0.1042, 0.1602, 0.3929], ["Be", "1a", 0.1083, 0.6684, 0.5578], ["Be", "1a", 0.2859, 0.3081, 0.802], ["Be", "1a", 0.2971, 0.7875, 0.6321], ["Be", "1a", 0.3056, 0.2641, 0.3047], ["Be", "1a", 0.3092, 0.7814, 0.1414], ["Be", "1a", 0.3294, 0.1906, 0.6412], ["Be", "1a", 0.3289, 0.7095, 0.8042], ["Be", "1a", 0.3299, 0.1873, 0.1324], ["Be", "1a", 0.3536, 0.662, 0.2982], ["Be", "1a", 0.5298, 0.2902, 0.0581], ["Be", "1a", 0.5354, 0.7984, 0.8928], ["Be", "1a", 0.5425, 0.2648, 0.5514], ["Be", "1a", 0.5459, 0.7662, 0.3854], ["Be", "1a", 0.5873, 0.201, 0.8906], ["Be", "1a", 0.6022, 0.6788, 0.0479], ["Be", "1a", 0.6065, 0.6871, 0.557], ["Be", "1a", 0.6148, 0.1574, 0.3841], ["Be", "1a", 0.7879, 0.3041, 0.8077], ["Be", "1a", 0.8017, 0.7743, 0.1429], ["Be", "1a", 0.8032, 0.7953, 0.6339], ["Be", "1a", 0.8116, 0.2641, 0.302], ["Be", "1a", 0.8241, 0.706, 0.8007], ["Be", "1a", 0.8313, 0.1758, 0.1346], ["Be", "1a", 0.8325, 0.1986, 0.643], ["Be", "1a", 0.8495, 0.6652, 0.3087], ["B", "1a", 0.0581, 0.2491, 0.7201], ["B", "1a", 0.0668, 0.736, 0.7201], ["B", "1a", 0.0751, 0.2052, 0.2217], ["B", "1a", 0.0776, 0.719, 0.2201], ["B", "1a", 0.2983, 0.2576, 0.9704], ["B", "1a", 0.3018, 0.4925, 0.0885], ["B", "1a", 0.3069, 0.7564, 0.9718], ["B", "1a", 0.3118, 0.9954, 0.9335], ["B", "1a", 0.3141, 0.4692, 0.2566], ["B", "1a", 0.3169, 0.982, 0.1032], ["B", "1a", 0.3259, 0.9886, 0.6025], ["B", "1a", 0.3265, 0.2142, 0.4708], ["B", "1a", 0.3291, 0.7163, 0.4704], ["B", "1a", 0.3363, 0.9676, 0.4331], ["B", "1a", 0.3386, 0.4991, 0.7599], ["B", "1a", 0.3451, 0.4696, 0.5889], ["B", "1a", 0.56, 0.7553, 0.7199], ["B", "1a", 0.5625, 0.241, 0.722], ["B", "1a", 0.5708, 0.2164, 0.22], ["B", "1a", 0.585, 0.7037, 0.2192], ["B", "1a", 0.7959, 0.003, 0.8471], ["B", "1a", 0.8056, 0.2468, 0.9714], ["B", "1a", 0.8122, 0.749, 0.9709], ["B", "1a", 0.8126, 0.482, 0.5125], ["B", "1a", 0.8151, 0.2298, 0.4704], ["B", "1a", 0.8161, 0.9964, 0.678], ["B", "1a", 0.8167, 0.4661, 0.3471], ["B", "1a", 0.8209, 0.7303, 0.4698], ["B", "1a", 0.83, 0.973, 0.179], ["B", "1a", 0.8353, 0.499, 0.8435], ["B", "1a", 0.8389, 0.4804, 0.0116], ["B", "1a", 0.8614, 0.9582, 0.3486], ["O", "1a", 0, 0.7215, 0.1423], ["O", "1a", 0.0072, 0.1879, 0.2985], ["O", "1a", 0.0105, 0.701, 0.2976], ["O", "1a", 0.1843, 0.0297, 0.4107], ["O", "1a", 0.1979, 0.5389, 0.5634], ["O", "1a", 0.2043, 0.2634, 0.7195], ["O", "1a", 0.2068, 0.5687, 0.0318], ["O", "1a", 0.2081, 0.7584, 0.719], ["O", "1a", 0.2094, 0.0693, 0.8768], ["O", "1a", 0.2144, 0.2308, 0.2205], ["O", "1a", 0.2153, 0.273, 0.893], ["O", "1a", 0.2244, 0.2505, 0.0481], ["O", "1a", 0.2242, 0.735, 0.2226], ["O", "1a", 0.2254, 0.768, 0.8933], ["O", "1a", 0.2256, 0.7662, 0.0497], ["O", "1a", 0.2391, 0.735, 0.5465], ["O", "1a", 0.2398, 0.2351, 0.5467], ["O", "1a", 0.2416, 0.4859, 0.1728], ["O", "1a", 0.2447, 0.2201, 0.3927], ["O", "1a", 0.2468, 0.9201, 0.6258], ["O", "1a", 0.2545, 0.4376, 0.7924], ["O", "1a", 0.2555, 0.9848, 0.0178], ["O", "1a", 0.2571, 0.7049, 0.3931], ["O", "1a", 0.285, 0.3937, 0.311], ["O", "1a", 0.2996, 0.9064, 0.1613], ["O", "1a", 0.3532, 0.0625, 0.658], ["O", "1a", 0.3751, 0.5769, 0.8082], ["O", "1a", 0.3909, 0.0552, 0.1254], ["O", "1a", 0.3922, 0.9803, 0.5174], ["O", "1a", 0.4007, 0.4792, 0.6742], ["O", "1a", 0.4037, 0.5311, 0.2819], ["O", "1a", 0.4402, 0.8964, 0.3763], ["O", "1a", 0.4438, 0.3934, 0.5339], ["O", "1a", 0.452, 0.4222, 0.0659], ["O", "1a", 0.46, 0.2443, 0.972], ["O", "1a", 0.4625, 0.9301, 0.9092], ["O", "1a", 0.4704, 0.7326, 0.9692], ["O", "1a", 0.4804, 0.7574, 0.7976], ["O", "1a", 0.4844, 0.235, 0.7996], ["O", "1a", 0.4855, 0.713, 0.4713], ["O", "1a", 0.4882, 0.2256, 0.1429], ["O", "1a", 0.4914, 0.1917, 0.4707], ["O", "1a", 0.4961, 0.2211, 0.645], ["O", "1a", 0.4957, 0.7302, 0.6441], ["O", "1a", 0.5042, 0.1928, 0.2956], ["O", "1a", 0.5056, 0.7025, 0.1416], ["O", "1a", 0.51, 0.7018, 0.2974], ["O", "1a", 0.6881, 0.5491, 0.0326], ["O", "1a", 0.69, 0.071, 0.9044], ["O", "1a", 0.7025, 0.2645, 0.7218], ["O", "1a", 0.7059, 0.7716, 0.7191], ["O", "1a", 0.7174, 0.2304, 0.22], ["O", "1a", 0.7169, 0.267, 0.8955], ["O", "1a", 0.72, 0.0286, 0.382], ["O", "1a", 0.722, 0.5607, 0.5693], ["O", "1a", 0.7288, 0.2491, 0.05], ["O", "1a", 0.7309, 0.7604, 0.5451], ["O", "1a", 0.7321, 0.2351, 0.3921], ["O", "1a", 0.7324, 0.755, 0.8931], ["O", "1a", 0.7364, 0.2334, 0.5482], ["O", "1a", 0.7355, 0.7455, 0.0484], ["O", "1a", 0.7384, 0.7074, 0.2192], ["O", "1a", 0.7413, 0.0055, 0.7604], ["O", "1a", 0.7425, 0.7351, 0.3914], ["O", "1a", 0.745, 0.9058, 0.1601], ["O", "1a", 0.7489, 0.4701, 0.4306], ["O", "1a", 0.753, 0.4337, 0.8154], ["O", "1a", 0.7941, 0.3926, 0.2882], ["O", "1a", 0.806, 0.9188, 0.6212], ["O", "1a", 0.8453, 0.0487, 0.1197], ["O", "1a", 0.8631, 0.5754, 0.7892], ["O", "1a", 0.8957, 0.0671, 0.6572], ["O", "1a", 0.9011, 0.4884, 0.9285], ["O", "1a", 0.9014, 0.5335, 0.3259], ["O", "1a", 0.903, 0.9671, 0.2608], ["O", "1a", 0.9279, 0.4038, 0.0701], ["O", "1a", 0.9465, 0.9344, 0.8699], ["O", "1a", 0.9655, 0.4145, 0.534], ["O", "1a", 0.9684, 0.7486, 0.9699], ["O", "1a", 0.9691, 0.2234, 0.9701], ["O", "1a", 0.9747, 0.2181, 0.4702], ["O", "1a", 0.9746, 0.883, 0.3982], ["O", "1a", 0.9812, 0.247, 0.6426], ["O", "1a", 0.9853, 0.236, 0.7972], ["O", "1a", 0.9874, 0.6957, 0.471], ["O", "1a", 0.9923, 0.7348, 0.799], ["O", "1a", 0.9978, 0.714, 0.645], ["O", "1a", 0.9995, 0.2037, 0.1427]]}}, "values": {"volume_Å3_per_atom": 9.99, "density_g_per_cm3": 2.38, "formation_energy_eV_per_atom": -2.803, "band_gap_eV": 4.74, "least_direct_gap_eV": 4.74, "magnetic_order": "none"}, "measured": ["The calculation began from the structure of COD 4121298 (Journal of the American Chemical Society, 2013, doi:10.1021/ja410543w)."], "notes_on_the_results": {"notes": ["Relaxed Na₂Be₄(B₂O₅)(BO₃)₂: space group P1, 168 atoms in the primitive cell, 9.99 Å³ per atom, 2.38 g/cm³", "Neighbours: Na1 has 7 O (3 at 2.25 to 2.30 and 4 at 2.77 to 3.18 Å) and 2 Be at 3.04 and 3.10 Å [2 more O at 3.33 to 3.41 Å]. Na2 has 7 O at 2.37 to 3.22 Å and 1 Be at 2.99 Å [2 more O at 3.44 to 3.49 Å]. Na3 has 6 O (3 at 2.28 to 2.31 and 3 at 2.74 to 2.84 Å) [1 more O at 3.31 Å]. Na4 and Na13 have 6 O at 2.32 to 3.02 Å [more O from 3.11 Å]. Na5 has 7 O (3 at 2.26 to 2.33 and 4 at 2.68 to 2.89 Å) [2 more O at 3.35 Å]. Na6 has 7 O (4 at 2.34 to 2.59 and 3 at 2.92 to 3.03 Å) [1 more O at 3.31 Å]. Na7 has 5 O at 2.35 to 2.73 Å [2 more O at 3.16 to 3.17 Å]. Na8 has 6 O at 2.29 to 2.64 Å [1 more O at 3.08 Å]. Na9 and Na12 have 6 O at 2.28 to 2.87 Å [more O from 3.26 Å]. Na10 has 7 O at 2.35 to 3.07 Å [1 more O at 3.36 Å]. Na11 has 6 O (3 at 2.33 to 2.41 and 3 at 2.86 to 2.88 Å) [2 more O at 3.35 to 3.38 Å]. Na14 has 7 O (3 at 2.26 and 4 at 2.71 to 3.13 Å) and 1 Be at 3.02 Å [1 more O at 3.33 Å]. Na15 has 5 O (3 at 2.22 to 2.26 and 2 at 2.70 to 2.71 Å) [1 more O at 3.11 Å]. Na16 has 8 O (3 at 2.38 to 2.39 and 5 at 2.73 to 3.06 Å) and 1 Be at 3.06 Å [1 more O at 3.50 Å]. Be1 to Be32 have 4 O at 1.60 to 1.72 Å [BeO₄ tetrahedron, angles 104 to 118°]. B1 to B32 have 3 O at 1.36 to 1.43 Å. O1 to O3, O11, O12, O14, O17, O19, O23, O38, O40, O41, O43, O47, O51, O59 to O62, O64, O81, O83 and O88 have 1 B at 1.38 to 1.39 Å and 2 Be at 1.64 to 1.70 Å. O4, O9, O25, O31, O32, O36, O54, O55, O67, O69, O70, O76 and O77 have 1 B at 1.36 to 1.38 Å, 1 Be at 1.61 to 1.63 Å and 2 Na (1 at 2.25 to 2.34 and 1 at 2.59 to 2.88 Å). O5, O20, O28, O34, O48, O65, O72, O74, O78 and O82 have 1 B at 1.37 to 1.38 Å, 1 Be at 1.60 to 1.63 Å and 2 Na at 2.31 to 2.62 Å. O6 has 1 B at 1.39 Å, 2 Be at 1.67 and 1.69 Å and 2 Na at 3.22 and 3.26 Å. O7, O21 and O26 have 1 B at 1.36 to 1.37 Å, 1 Be at 1.61 to 1.62 Å and 2 Na (1 at 2.26 to 2.29 and 1 at 2.98 to 3.07 Å). O8, O10, O16, O35, O37, O42, O44, O45, O52, O53, O56, O57, O80 and O84 to O86 have 1 B at 1.38 to 1.40 Å, 2 Be at 1.64 to 1.72 Å and 1 Na at 2.70 to 3.03 Å. O13, O39, O58, O79 and O87 have 1 B at 1.39 to 1.40 Å, 2 Be at 1.66 to 1.71 Å and 1 Na at 2.54 to 2.68 Å. O15, O46 and O50 have 1 B at 1.38 to 1.39 Å, 2 Be at 1.65 to 1.70 Å and 1 Na at 3.06 to 3.18 Å. O18, O22, O29, O30, O63, O66, O73 and O75 have 2 B at 1.41 to 1.43 Å (131 to 140° apart) and 1 Na at 2.22 to 2.35 Å. O24, O27, O49, O68 and O71 have 1 B at 1.37 to 1.38 Å, 1 Be at 1.62 to 1.63 Å and 3 Na (1 at 2.32 to 2.38 and 2 at 2.72 to 2.98 Å). O33 has 1 B at 1.36 Å, 1 Be at 1.60 Å and 1 Na at 2.28 Å. The shortest Be–Be distance is 2.78 Å, Na–B 2.79 Å, Na–Be 2.95 Å and Na–Na 3.36 Å.", "DFT ends in this structure both from the starting structure and from a learned potential's guess.", "Formation energy: −2.803 eV per atom, from bcc Na (space group Im-3m), hcp Be (space group P6_3/mmc), α-rhombohedral B (space group R-3m) and O₂ molecules.", "Magnetism: no moments survive from a start with parallel spins.", "Band gap (vdW-DF2): 4.74 eV, direct, at Γ."]}, "run_times": {"this_calculation": ["The learned potential PET-MAD, first guess at the structure, which DFT may not use (168 atoms): 5.6 min on 4 vCPUs (AMD EPYC).", "VASP, vdW-DF2 single point, 3 runs (168 atoms): from 31 min (4 k-points, spin-polarised, light settings) to 64 min (12 k-points) on 32 vCPUs (AMD EPYC), summing to 2.2 h.", "The learned potential PET-OMat, finite-difference Hessian to precondition DFT's relaxation, 2 runs (168 atoms): 4.9 to 6.6 min each on 4 vCPUs.", "VASP, vdW-DF2 relaxation, 2 runs (168 atoms, 4 k-points): 3.0 h (7 steps) and 4.4 h (8 steps) on 32 vCPUs (AMD EPYC).", "VASP, vdW-DF2 single point with band energies (168 atoms, 8 k-points, bands at 43 k-points): 5.0 h on 32 vCPUs (AMD EPYC).", "Together these used 467 vCPU-hours."]}}